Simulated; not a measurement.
{"formula": "YOsGeSi", "space_group": "P2_1/m", "property": "optical response and colour of a metal", "method": {"name": "r²SCAN", "program": "dft", "known_error": "In our tests on 21 metals, its reflectance near 633 nm missed the measured one by 4 percentage points in the median, but by 19 to 28 in copper, TiN and AuAl₂, and in an earlier test by 38 in VN."}, "notes": ["The spectrum is that of independent particles, without local fields or spin–orbit coupling. The free electrons' damping isn't calculated, but taken as 0.1 eV. The transitions between bands are smeared by 0.1 eV, and their lifetimes, which would smooth peaks and dips, are left out.", "A reflectance is a flat surface's at normal incidence, and the colour is that of its mirror reflection in daylight. They and ε are means over polarisations. The film is free-standing and has that mean ε, and the sunlight is AM1.5G. The sphere is far smaller than the wavelength, and a value for a range is a mean over photon energy. The dip is the lowest clear local minimum from 390 to 750 nm, and its place is only rough.", "The lowest plasmon is taken as the first energy at which ε₁ rises through zero with an ε₂ under 2, or under 5 if that zero is sharp. The strongest peak of energy loss can lie far higher. Over 8 eV ε₁ often grazes zero, so the plasmon can be many eV wide, and another zero could have counted. Its energy hasn't been tested against measurement."], "values": {"unscreened_plasma_energy_of_free_electrons_eV": 3.64, "least_unscreened_plasma_energy_over_polarisations_eV": 2.52, "polarisation_of_plasmon_and_onset": "in the direction in which the crystal conducts best", "lowest_plasmon_eV": 18.36, "interband_onset_eV": null, "reflectance_percent": {"450 nm": 43, "550 nm": 40, "633 nm": 41, "650 nm": 41}, "permittivity_at_633_nm": {"ε1": 8.5, "ε2": 13}, "dip_in_reflectance": {"wavelength_nm": 570, "reflectance_percent": 39}, "interband_ε2": {"0.5 eV": 23, "0.75 eV": 15, "1 eV": 17, "1.25 eV": 14, "1.5 eV": 13, "2 eV": 13, "3 eV": 14, "5 eV": 11}, "colour_CIELAB": {"L*": 70, "a*": 1, "b*": -3, "C*": 3}, "sunlight_absorbed_by_an_opaque_piece_percent": 55, "daylight_through_a_10_nm_film_percent": 32, "width_of_hyperbolic_range_eV": 0.0, "absorption_of_a_small_sphere_in_water_um2_per_um3": {"400 to 700 nm": 11, "700 to 1350 nm": 6.9}, "mean_interband_ε2_from_800_to_2500_nm": 15}, "structure": {"cell": {"a": 4.417, "b": 4.139, "c": 8.243, "beta": 100.5}, "sites": [["Y", "2e", 0.1157, 0.25, 0.2109], ["Os", "2e", 0.3793, 0.25, 0.6099], ["Ge", "2e", 0.4193, 0.25, 0.9046], ["Si", "2e", 0.8359, 0.25, 0.5027]], "relaxed_in": "r²SCAN", "starting_structure": "a guess, made by putting other elements into another crystal's structure, and relaxing or resizing it with learned potentials"}, "ground_state": {"method": "r²SCAN", "program": "dft", "energy_above_hull_meV_per_atom": 0, "magnetic_order": "none"}, "notes_on_the_results": {"notes": ["The free electrons' plasma energy is 3.64 eV (4.2 at 3° from a, 3.9 along b and 2.5 nearly perpendicular to the ab plane). The plasmon is given for light polarised in the direction in which the crystal conducts best. That polarisation's ε₁ first rises through zero at 1.13 eV, but with an ε₂ of 11 that is too damped to count as a plasmon. The lowest zero that is sharp, or has little loss, is the plasmon at 18.36 eV.", "Up to 8 eV, the mean ε₂ of the transitions between bands has a local peak of 15 at 3.2 eV. For light polarised in the direction in which the crystal conducts best, the ε₂ of the transitions between bands is already over 1 at 0.3 eV, the lowest energy that is looked at, so no onset is given. A clear window, in which it stays under 1 just above the plasmon, is looked for only where the plasmon lies under 5 eV.", "At 633 nm, depending on the polarisation, the reflectance runs from 39 to 45%, a contrast of 6 points.", "The absorption of a small sphere of it in water has no strong, clear peak between 0.5 and 5 eV, but rises to 46 μm² per μm³ by 5 eV. The sphere's plasmon needs ε₁ near −3.5 and a small ε₂.", "From 4.65 eV to 6.25 eV, ε₁ is negative for one polarisation and positive for another, and that is the widest of several such stretches. But to count as hyperbolic it has to be larger in size than ε₂ in both, and no such range is 0.05 eV wide. Within that stretch it comes nearest at 5.80 eV, where ε is −2.2 + 8.5i nearly perpendicular to the ab plane and 2.0 + 9.6i at 6° from a."]}, "run_times": {"this_property": ["r²SCAN single point with independent-particle optics (8 atoms, 450 k-points, 225-point k-mesh for the optics, 110 bands, k·p interpolation between the k-points): 2.6 min on 4 vCPUs (Intel Xeon)."]}}